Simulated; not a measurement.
{"step": "H2O2* → OOH* + H*", "covered_by": "CO*, 8 in the cell, or 7.8 a nm²", "face": "Ir(111)", "about": "Part of a network of reactions for the thermal atomic layer deposition of Ir on itself. The slab was cut from the crystal at rev-vdW-DF2's lattice (a = 3.859 Å), and is 11.1 Å thick, with its lowest 67% of atoms held. In rev-vdW-DF2's tests of this slab with Cl, CO and an adatom, a finer k-mesh than the energies' moved an energy of adsorption by up to 0.02 eV (1.0%), a wider cell (where the site was the same) by 0.05 eV (2.3%), and more held layers by 0.06 eV (2.9%), where the percentages are of those energies' mean size.", "method": "Plane-wave PAW DFT in our DFT code. rev-vdW-DF2 made the structures and vibrations, from starts that learned potentials proposed, and r²SCAN+rVV10, optB88-vdW and RPBE are single points on those structures. optB88-vdW is close kin to rev-vdW-DF2, so their agreement shows little. RPBE has no dispersion, so it binds large fragments too weakly, to the slab and to each other. A star marks what is adsorbed. Energies are electronic, with no zero-point energy unless they say so. PET-MAD ran with D3 dispersion. The slab is Ir96, with its lowest 64 atoms held, in a cell of 1.03 nm² by 27.5 Å, with a dipole correction. Its k-mesh is 2×2 shifted for structures and 3×3 shifted for energies, which are extrapolated from a Gaussian smearing of 0.2 eV. Each energy had a search for lower electronic states. rev-vdW-DF2's also tested for a magnet, and the other methods have spin only where it found one. In a bond or a structure the slab's atoms are marked (s) and the layer's (l), and z is from the slab's highest atom under the layer alone. Atoms count as bonded within 1.22 times the sum of their covalent radii plus 0.1 Å, and hollows of different stacking aren't told apart. Wavenumbers are with the slab held still, so by the reduced mass the stretch of a bond to one of its atoms is too low, by up to about half where that atom is much the lighter. The layer is held still too, so the stretch of a heavy atom's bond to one of its light atoms can be several times too low. The layer's copies are spectators, and whatever the equation names is added to them. Every structure has that same count, which stay whole on the slab but are arranged anew, and its energy is taken against the layer alone, as its own search arranged it, which needn't be the lowest way. What is added can squeeze the spectators into the rest of a small cell, which can cost more than on a wide face at this coverage. Only a metal atom that is added, bare or in a complex, may bond to spectators, and not if one of its ligands is their like. Any other bond to one counts as another species, and so as another step. Whether such a layer would form, or last at a process's temperature, isn't tested here. Each reactant and product is at its lowest found, in a cell of its own with the whole layer.", "the_layer_alone_in_rev-vdW-DF2": {"copies_by_their_bonds": {"C to 1 Ir": 8}}, "search": "The learned potential PET-MAD began 18 scans and 40 guesses with the bonds half made, tried tops in 64 further arrangements of the spectators, and refined the lowest. DFT tried 3 of its lowest paths, and a lower one may exist. Moves between sites, of the spectators too, are taken to be faster than the step.", "known_errors": ["Against 15 barriers of small molecules on Ru, Rh, Ir and NiAl, derived from measurements (three are those of functionals that match molecular beams, one of them RPBE), the mean absolute error was 0.41 eV (46% of the mean size) in rev-vdW-DF2, 0.50 (55%) in r²SCAN+rVV10, 0.35 (39%) in optB88-vdW and 0.16 (18%) in RPBE. On average rev-vdW-DF2 put the 7 from the gas 0.56 eV (77%) too low, the 5 splittings on the surface 0.29 eV (31%) too low and the 3 recombinations 0.28 eV (22%) too high. In rev-vdW-DF2, 29 differences between them of over 0.2 eV (0.87 on average) were 58% off, and 86% had the right sign. So rev-vdW-DF2 missed our pass mark (0.2 eV and 25%, with differences under 50% off and 85% right in sign). RPBE met it. Trends between faces are barely tested. No measured case had a halogen, a precursor or a large ligand, or was on Mo or a silicide.", "That check is of clean faces. Among spectators only two values were checked, water's binding among O on Ru and CO's barrier to burning among O on Rh (with 0.44 of a layer, against the measured 0.5), and the mean absolute error was 0.18 eV (20% of the mean size) in rev-vdW-DF2, 0.33 (37%) in r²SCAN+rVV10, 0.18 (21%) in optB88-vdW and 0.27 (30%) in RPBE. These are too few for a pass.", "A lower arrangement may exist. A fragment that is no step's reactant has seldom had such a start.", "Of 161 random states and tops on covered faces, a search twice as long from another seed found one lower by over 0.1 eV for 29 (18%), by 1.12 eV at most, and only a higher one for 25. It found one for 1 of the 2 that had none.", "In 14 random cases with no spin in the narrower cells, VASP's r²SCAN+rVV10 gave the saddles' heights over their two ends within 0.008 eV of this program's on average (1.0% of their mean size), and 0.04 eV at worst."], "outcome": "The top is a saddle that was converged on DFT's forces, with a negative curvature along its mode. DFT relaxations from its two sides gave the structures before and after it. Those could stop at 0.05 eV/Å, so either may be a shelf and no true minimum.", "top_above_the_reactants_eV": {"covered": {"rev-vdW-DF2": 0.56, "r²SCAN+rVV10": 0.64, "optB88-vdW": 0.62, "RPBE": 0.7, "range": "0.14 eV, 22% of their mean size (0.08 eV without RPBE)"}, "clean": {"rev-vdW-DF2": 0.55, "r²SCAN+rVV10": 0.63, "optB88-vdW": 0.58, "RPBE": 0.63}}, "top_above_the_free_molecule_eV": {"covered": {"rev-vdW-DF2": 0.18, "r²SCAN+rVV10": 0.02, "optB88-vdW": 0.18, "RPBE": 1.21, "range": "1.19 eV, 299% of their mean size (0.16 eV without RPBE)", "signs": "too near zero to tell"}, "clean": {"rev-vdW-DF2": -0.11, "r²SCAN+rVV10": -0.22, "optB88-vdW": -0.09, "RPBE": 0.55}}, "top_above_the_products_eV": {"covered": {"rev-vdW-DF2": 0.46, "r²SCAN+rVV10": 0.55, "optB88-vdW": 0.48, "RPBE": 0.38, "range": "0.17 eV, 36% of their mean size (0.09 eV without RPBE)"}, "clean": {"rev-vdW-DF2": 0.6, "r²SCAN+rVV10": 0.69, "optB88-vdW": 0.64, "RPBE": 0.62}}, "reaction_energy_eV": {"covered": {"rev-vdW-DF2": 0.11, "r²SCAN+rVV10": 0.09, "optB88-vdW": 0.14, "RPBE": 0.32, "range": "0.23 eV, 139% of their mean size (0.05 eV without RPBE)", "signs": "agree"}, "clean": {"rev-vdW-DF2": -0.04, "r²SCAN+rVV10": -0.06, "optB88-vdW": -0.07, "RPBE": 0.01}}, "rise_of_the_top_from_the_clean_face_eV": {"rev-vdW-DF2": 0.29, "r²SCAN+rVV10": 0.24, "optB88-vdW": 0.26, "RPBE": 0.66, "range": "0.42 eV, 116% of their mean size (0.05 eV without RPBE)", "signs": "agree"}, "rates": {"about": "By transition-state theory, at kT/h over the highest in free energy of the top and the two sides, with no tunnelling, diffusion or count of equivalent paths. Where two fragments meet, a constant is per site, and is to be multiplied by both coverages. The adsorbate's atoms vibrate harmonically on a rigid slab, with imaginary modes and those under 50 cm⁻¹ raised to that, which understates the entropy of what is loosely bound. They leave out the layer's own vibrations and the entropy of its arrangements.", "°C": [200, 300, 400], "forward": {"rev-vdW-DF2_zero_point_change_to_the_top_eV": -0.21, "rev-vdW-DF2_prefactor_over_the_top_at_300_°C_per_s": "8.0e+12", "log10_rate_constant_per_s": {"rev-vdW-DF2": [9.1, 9.8, 10.3], "r²SCAN+rVV10": [8.2, 9.1, 9.7], "optB88-vdW": [8.4, 9.3, 9.9], "RPBE": [7.6, 8.6, 9.3], "range": [1.5, 1.2, 1.0], "range_without_RPBE": [0.9, 0.7, 0.6]}}, "backward": {"rev-vdW-DF2_zero_point_change_to_the_top_eV": -0.08, "rev-vdW-DF2_prefactor_over_the_top_at_300_°C_per_s": "1.8e+13", "log10_rate_constant_per_s": {"rev-vdW-DF2": [9.2, 9.9, 10.5], "r²SCAN+rVV10": [8.2, 9.1, 9.8], "optB88-vdW": [8.9, 9.7, 10.3], "RPBE": [10.0, 10.6, 11.0], "range": [1.8, 1.5, 1.2], "range_without_RPBE": [1.0, 0.8, 0.7]}}, "from_the_gas": {"about": "Of an ideal gas that is trapped at every collision, and then either leaves or takes this step, on 15 sites a nm². It assumes a free way to where the path begins, which may be a ready hole in the layer, so the real chance may be orders of magnitude lower.", "collisions_per_site_and_s_at_10_Pa": [14000.0, 13000.0, 12000.0], "log10_chance_per_collision_if_the_way_in_is_free": {"rev-vdW-DF2": [-3.8, -3.6, -3.4], "r²SCAN+rVV10": [-2.1, -2.2, -2.2], "optB88-vdW": [-3.7, -3.5, -3.3], "RPBE": [-14.7, -12.6, -11.1], "range": [12.6, 10.4, 8.9], "range_without_RPBE": [1.7, 1.4, 1.2]}}}, "in_rev-vdW-DF2": {"apart": {"H2O2*": "no bond to the slab", "H*": "H to 1 Ir", "OOH*": "O to 2 Ir"}, "along_the_path": {"before": {"eV_against_the_top_on_the_structures_mesh": -0.52, "parting_O3–H4_Å": 0.99, "bonded": "O to 1 Ir"}, "top": {"eV_against_the_top_on_the_structures_mesh": 0.0, "parting_O3–H4_Å": 1.42, "bonded": "O to 1 Ir; H to 1 Ir"}, "after": {"eV_against_the_top_on_the_structures_mesh": -0.43, "parting_O3–H4_Å": 2.57, "bonded": "O to 1 Ir; H to 1 Ir"}}, "at_the_top": {"bonds_to_the_slab_Å": {"O3–Ir(s)": [2.12], "H4–Ir(s)": [1.75]}, "own_bonds_Å": {"O1–H2": 0.98, "O1–O3": 1.47}, "bader_charge_e": -0.2, "bader_charges_e": {"O1": -0.56, "H2": 0.57, "O3": -0.44, "H4": 0.22}, "work_function_eV": {"the_layer_alone": 6.23, "with_it": 6.0}, "wavenumbers_cm-1": "952i 55 97 165 223 287 393 743 776 1152 1281 3558", "to_the_nearest_spectators_Å": ["H2–O(l) 2.30", "O1–O(l) 3.02", "H4–C(l) 3.06"], "structure_Å": "O1 0.00 0.00 2.54; H2 0.63 0.24 3.25; O3 -0.11 1.29 1.85; H4 -1.41 1.28 1.29; Ir(s) 0.41 1.19 -0.21; Ir(s) -2.27 1.19 -0.23; O(l) 2.70 1.19 2.96; O(l) 0.61 -2.93 2.95; C(l) -3.26 3.66 1.80"}}, "notes": ["H2O2* is bound differently on the clean face (O to 1 Ir), so the two faces' values are of unlike states.", "In RPBE the reactant lies above the free molecule at this structure, so barriers and rates from that state mean little there."], "doubts": ["The barrier to getting through the layer from the gas has no estimate here, and may be what limits this step.", "Some of these results are doubtful; see the notes after them."], "notes_on_the_results": {"doubts": ["In rev-vdW-DF2 4 of 5 starts of OOH* didn't stay as they were. The lowest of those became OH* + O*, 2.12 eV below the given state, which may be short-lived.", "In rev-vdW-DF2 4 of 6 starts of OOH* on the clean face didn't stay as they were. The lowest of those became OH* + O*, 2.50 eV below the given state, which may be short-lived."]}, "run_times": ["a search for a fragment's layers with the learned potential PET-MAD (136 atoms): 3,047 s on 16 vCPUs (AMD EPYC).", "anneals by molecular dynamics, and relaxations with a learned potential, and not DFT (112 atoms): 83 s on one shared H100.", "relaxations with a learned potential, and not DFT (112 atoms): 2 s on one shared H100.", "rev-vdW-DF2 relaxation of a slab in our DFT code, 5 runs (112 atoms): 79 to 367 s each on 16 vCPUs (AMD EPYC, Intel Xeon).", "rev-vdW-DF2 single point on a slab in our DFT code, with a search for lower electronic states, 3 runs (112 to 116 atoms): 47 to 591 s each on 16 vCPUs (AMD EPYC).", "a search for a fragment's poses with the learned potential PET-MAD (100 atoms): 318 s on 16 vCPUs (AMD EPYC).", "a search for a step's saddles with the learned potential PET-MAD, 2 runs (100 to 116 atoms): 1,428 to 2,845 s each on 16 vCPUs (AMD EPYC).", "a search for a fragment's poses among spectators with the learned potential PET-MAD (116 atoms): 565 s on 16 vCPUs (Intel Xeon).", "rev-vdW-DF2 search for a saddle and its ends in our DFT code, with the learned potential PET-MAD choosing the steps (116 atoms): 7,097 s on 16 vCPUs (Intel Xeon).", "r²SCAN+rVV10 single point on a slab in our DFT code, with a search for lower electronic states, 2 runs (112 to 116 atoms): 261 to 358 s each on 16 vCPUs (AMD EPYC).", "optB88-vdW single point on a slab in our DFT code, with a search for lower electronic states, 2 runs (112 to 116 atoms): 72 to 191 s each on 16 vCPUs (AMD EPYC, Intel Xeon).", "RPBE single point on a slab in our DFT code, with a search for lower electronic states, 2 runs (112 to 116 atoms): 49 to 72 s each on 16 vCPUs (AMD EPYC).", "rev-vdW-DF2 force constants of an adsorbate by finite differences in our DFT code (116 atoms): 2,323 s on 16 vCPUs (Intel Xeon)."]}